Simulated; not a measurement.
{"formula": "Ba2SmReO6", "space_group": "Fm-3m", "property": "electric field gradients and quadrupole couplings", "method": {"name": "r²SCAN", "program": "our DFT code", "known_error": "In our tests on 74 crystals, none a known magnet or with a U, 83 quadrupole couplings lay typically 10% from the measured ones, but small ones can be far off, and in four salts with nearly degenerate d orbitals Fe's Mössbauer splittings were mostly 1.6 to 3 times too large."}, "notes": ["The gradients are for atoms at rest. Vzz is the tensor's principal value of largest size. A coupling is the size of eQVzz/h, for the isotope's tabulated quadrupole moment Q (Stone, IAEA, INDC(NDS)-0833, 2021).", "Spin–orbit coupling is left out, which can move the gradients at and beside Re. In our tests it moved some heavy elements' by next to nothing, and Bi's in Bi₂Se₃ by over half.", "The gradients are those of the magnetic state, whose order, uneven filling of the orbitals or slight distortion can give a site a gradient or an asymmetry that the structure's symmetry forbids. Where it makes a site's atoms differ, the largest is given. An NQR line leaves out the hyperfine field of that order, which would split it.", "In our tests on five metals of lanthanides with 4f in the core, each relaxed in both codes, our DFT code's and VASP's gradients at atoms other than the lanthanide and Pt differed by up to a quarter, and small ones and their asymmetries by more.", "Any hyperfine field from the 4f moments of Sm is left out.", "The remaining notes are on the crystal's structure and ground state.", "Sm is calculated as trivalent, with its 4f electrons held in the core, so their moment and levels are left out. Its PAW file is pslibrary's, regenerated with an added f projector that was set by agreement with VASP.", "Without a U, r²SCAN can turn an insulating oxide or halide with moments into a metal.", "The ground state's values with spin–orbit coupling are our DFT code's without it, plus the changes that VASP finds in r²SCAN, since our DFT code can't add it with our PAW files that hold 4f electrons in the core.", "The magnetic orders were compared without spin–orbit coupling, which is strong on Re, and can change which is lowest.", "r²SCAN can give a metal moments that are too large, or that the real one lacks, and can choose the wrong order."], "caution": "Some of these results are doubtful; see the notes after them.", "values": {"sites": {"Ba": {"Vzz_1e21_V_per_m2": -0.06, "asymmetry": 0.0, "isotope": "137Ba", "quadrupole_coupling_size_MHz": 0.37, "highest_NQR_line_MHz": 0.185}, "Sm": {"Vzz_1e21_V_per_m2": null}, "Re": {"Vzz_1e21_V_per_m2": null}, "O": {"Vzz_1e21_V_per_m2": 1.64, "asymmetry": 0.12, "Vzz_axis": "along ⟨100⟩ (towards a neighbouring Re)", "isotope": "17O", "quadrupole_coupling_size_MHz": 1.01, "highest_NQR_line_MHz": 0.303}}}, "structure": {"cell": {"a": 8.483}, "sites": [["Ba", "8c", 0.25, 0.25, 0.25], ["Sm", "4a", 0, 0, 0], ["Re", "4b", 0.5, 0.5, 0.5], ["O", "24e", 0.269, 0, 0]], "relaxed_in": "r²SCAN", "starting_structure": "a calculated one from the Materials Project"}, "ground_state": {"method": "r²SCAN", "program": "our DFT code", "energy_above_hull_meV_per_atom": 0, "magnetic_order_without_4f_moments": "antiferromagnetic"}, "notes_on_the_results": {"notes": ["In 10²¹ V/m², Vzz comes out as −0.65 (asymmetry 0.00) at Sm. That isn't given as a value, since the 4f electrons are frozen as a round shell, which leaves out their own gradient.", "In 10²¹ V/m², Vzz comes out as −2.03 (asymmetry 0.00) at Re. That isn't given as a value, since this run lacks the harder PAW data that we use for that element.", "Among the atoms of O, Vzz lies along 3 different directions.", "By Löwdin's projections, O's p orbital along the axis of Vzz holds 1.61 electrons, and the two across it 1.68 each on average. These counts move charge from anions to cations, so they compare only between sites with like neighbours, and to about 0.03 electron. In our tests an imbalance of under 0.2 electron followed the gradient poorly.", "At Ba, a coarser mesh of k-points may change the gradient by up to a quarter, or by 0.04 × 10²¹ V/m² where it is small.", "The remaining notes are on the crystal's structure and ground state.", "The Re ions lie on a symmetry axis and, by a rough count from the net moment, may have their d level partly filled. Uniform strains that split it led to no clearly lower state, but no run started from a Jahn–Teller distortion that alternates from ion to ion. So r²SCAN could have missed a gap that needs such a distortion, or an order of the orbitals or charges."]}, "run_times": {"this_property": ["Our DFT code, r²SCAN single point with electric field gradients, 2 runs (20 atoms, spin-polarised): 28 s (338 k-points) and 46 s (784 k-points) on 16 vCPUs (AMD EPYC).", "Our DFT code, r²SCAN single point (20 atoms, 320 k-points, spin-polarised): 39 s on 16 vCPUs (AMD EPYC).", "Together these used 30 vCPU-minutes."]}}